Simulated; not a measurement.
{"material": "amorphous SiO₂/largely crystalline HfO₂ with an oxide layer of 75% Ta and 25% Mo", "family": "dipole layers between amorphous silica and largely crystalline hafnia", "design": {"dopant": "Mo", "codopant": "Ta", "share": 75}, "added_cations_1e14_per_cm2": {"Mo": 1.81, "Ta": 5.44}, "method": "Learned potentials made this structure. NEP89 quenched the two films, and PET-MAD relaxed them, and then, with every mass set to 25 u, melted the middle of the stack at 5000 K, held it at 3200 K for 4.5 ps, cooled it to 1400 K in 9 ps and then to 100 K, and relaxed it. r²SCAN at 500 eV (PAW, Γ point, dipole correction) then relaxed it for up to 12 steps, towards 0.12 eV/Å. Atoms tagged 0 stayed where the potentials put them, and those tagged 2 moved as one body. The undoped stacks' and crystalline oxides' values were calculated beforehand in the DFT code, with the same PAW files. A threshold shift is the vacuum step of a blank, which is the same stack with a layer of HfO₂, less this stack's.", "check_against_measurements": "This method missed its check: for six elements, differences between mean shifts were 0.32 V off, where 0.25 was allowed and predicting no change gives 0.44. That supports a large change's direction, and not its size. The other quantities are unchecked. No measured shift was compared for Mo.", "limits": "There is no silicon channel, gate metal or fixed charge, and the layer was put at the interface by hand. The potentials have no explicit long-range electrostatics. PET-MAD's energies favour large dipoles more than r²SCAN's do, so it probably exaggerates differences between layers. The slab's free faces can set its gap. The melt's height is fixed by an assumed volume for each oxide, which the added thickness mostly repeats.", "note": "This is one small glass. Its step scatters from glass to glass by 0.6 to 1.2 V, depending on the layer, so only the mean of many is a prediction. A state's shares are as the DFT code divides it among the atoms, and another division would give other shares.", "zero_of_the_shifts": "The blank only adds HfO₂ to HfO₂, which should shift nothing, yet its vacuum step lies 0.26 ± 0.05 V from that of the stack with no layer, for an unknown cause. So the zero of these shifts is unsure by about that much, and those from the blank were mostly more negative than the measured ones.", "threshold_shift_of_all_cells_V": {"mean": -0.332, "standard_error": 0.071, "cells": 123, "mean_from_the_stack_with_no_layer": -0.061}, "r2SCAN": {"vacuum_step_hafnia_less_silica_eV": -1.448, "slab_gap_eV": 3.402, "highest_filled_state_shares": {"O": 0.95, "Si": 0.0, "Hf": 0.04, "Ta": 0.0, "Mo": 0.0}, "lowest_empty_state_shares": {"O": 0.39, "Si": 0.0, "Hf": 0.03, "Ta": 0.07, "Mo": 0.51}, "threshold_shift_V": 0.034, "largest_force_left_eV_per_angstrom": 0.096, "dopants": {"Mo": {"effective_coordination_number": 3.62, "oxygen_bond_angstrom": 1.761, "share_of_its_oxygens_on_Si": 0.12, "share_of_its_oxygens_on_Hf": 0.25}, "Ta": {"effective_coordination_number": 4.97, "oxygen_bond_angstrom": 1.934, "share_of_its_oxygens_on_Si": 0.2, "share_of_its_oxygens_on_Hf": 0.52}}, "Si_O_Si_bridges": 45, "oxygens_on_one_Si": 6, "O_O_bonds": 0}, "structure_from_the_learned_potentials": {"cell_angstrom": [10.5, 10.5, 30.0], "elements": "O O O O O Si Si O Si Si Si O Si Si O O O Si O Si Si O O Si Si Si O O O O O Si O O O O O O O O Si O O O Si O O O O O O O O Si O O O Si Si O Si Si Si O Si O Si O O O O O Hf O O O Hf O Hf O O O O O O O Hf O O O Hf Hf O O O O Hf O O O O O O Hf Hf O Hf O Hf O O Hf O O Hf Hf O O Hf O Hf O Hf O Hf O Hf O O Hf O Hf O O Hf O O O O O O O Hf Hf O Ta O Ta O O O O Ta O Ta O Mo O O O O O O O O O O Ta Ta O O O Mo", "tags": "10101100000011110010110100110001001100111010000101011100101101001011011021122222121211221221222121211111111222211122211221121112221212122121121111111111111111111111111111111", "positions_angstrom": [[9.843, 7.458, 10.75], [6.463, 9.793, 5.278], [6.583, 4.972, 12.69], [7.145, 3.904, 5.659], [4.655, 6.074, 11.394], [9.369, 0.78, 9.062], [5.062, 9.721, 6.116], [4.737, 3.018, 6.202], [2.286, 0.317, 6.195], [1.471, 7.931, 7.464], [6.609, 5.971, 8.551], [3.157, 4.156, 7.932], [3.699, 4.816, 11.377], [9.882, 5.969, 11.404], [1.248, 8.1, 9.054], [5.155, 2.526, 17.218], [5.326, 6.929, 8.176], [5.747, 4.28, 6.393], [2.564, 7.574, 13.271], [3.699, 2.698, 7.392], [0.354, 8.669, 10.272], [4.533, 3.528, 10.871], [3.79, 0.089, 5.559], [7.975, 4.719, 13.51], [8.681, 3.822, 6.226], [6.807, 9.943, 8.545], [10.002, 9.987, 9.831], [3.166, 10.16, 13.132], [4.597, 8.189, 6.006], [6.177, 4.528, 7.944], [0.676, 4.201, 8.57], [3.908, 2.227, 10.11], [8.748, 3.639, 7.846], [8.982, 10.395, 5.339], [2.512, 5.15, 10.313], [6.907, 5.882, 10.132], [1.889, 9.407, 6.907], [8.011, 6.479, 7.83], [9.736, 2.208, 9.767], [7.732, 0.699, 9.037], [2.128, 4.07, 9.178], [4.516, 2.015, 8.61], [5.735, 0.6, 15.525], [9.978, 0.842, 7.555], [9.97, 1.032, 5.939], [5.452, 10.163, 7.655], [8.366, 7.775, 5.516], [2.33, 2.604, 9.877], [2.732, 6.909, 7.212], [1.401, 9.037, 11.454], [0.962, 0.732, 5.331], [0.64, 4.642, 14.665], [4.058, 1.01, 11.108], [2.793, 8.836, 12.257], [9.45, 2.54, 5.58], [2.49, 1.681, 7.069], [6.502, 7.691, 12.009], [7.912, 9.303, 5.857], [5.677, 8.961, 11.388], [6.331, 9.217, 9.917], [9.066, 6.73, 6.57], [6.244, 6.142, 11.596], [4.341, 6.862, 6.867], [4.889, 5.607, 5.962], [4.4, 0.637, 12.668], [9.337, 5.275, 5.889], [9.736, 3.707, 9.142], [5.765, 10.234, 12.422], [0.046, 7.358, 6.901], [3.124, 4.681, 12.914], [9.51, 4.792, 10.34], [7.828, 9.237, 7.49], [9.566, 9.423, 23.182], [1.472, 5.827, 20.601], [0.592, 2.904, 17.266], [0.179, 0.673, 22.903], [6.898, 7.672, 24.273], [5.746, 2.423, 24.712], [4.307, 2.421, 23.193], [2.938, 9.414, 24.655], [9.226, 9.408, 21.035], [0.494, 5.923, 24.718], [1.72, 5.368, 17.993], [5.747, 5.926, 24.712], [6.784, 2.407, 20.85], [9.353, 2.386, 21.032], [6.899, 4.173, 24.278], [2.937, 5.918, 24.666], [3.985, 9.425, 21.072], [0.18, 4.171, 22.906], [9.564, 2.423, 23.185], [2.577, 7.754, 20.609], [2.901, 0.671, 22.707], [5.427, 4.171, 22.897], [2.938, 2.413, 24.671], [2.258, 8.755, 16.495], [9.565, 5.923, 23.181], [1.582, 2.588, 20.301], [0.495, 2.42, 24.722], [9.272, 5.919, 21.025], [4.015, 2.403, 21.052], [3.98, 0.682, 19.106], [8.432, 3.158, 13.747], [5.34, 2.352, 19.289], [10.385, 6.014, 19.229], [7.987, 8.262, 15.882], [1.19, 10.48, 16.64], [5.428, 7.669, 22.887], [4.31, 5.919, 23.192], [2.904, 7.659, 22.707], [8.186, 2.427, 24.65], [10.359, 9.384, 19.26], [6.492, 0.656, 19.047], [4.032, 6.042, 20.92], [1.647, 7.668, 24.292], [1.645, 4.168, 24.298], [8.155, 4.173, 22.693], [1.182, 7.658, 18.866], [7.718, 7.621, 20.653], [8.154, 0.677, 22.693], [6.895, 0.674, 24.276], [3.012, 0.83, 16.198], [2.633, 0.688, 20.515], [8.186, 9.424, 24.643], [2.819, 4.28, 20.638], [1.256, 0.535, 18.661], [7.857, 0.652, 20.608], [2.902, 4.161, 22.714], [0.496, 9.421, 24.72], [4.311, 9.419, 23.184], [9.236, 0.688, 19.106], [1.647, 0.669, 24.294], [9.067, 7.644, 19.123], [0.182, 7.674, 22.898], [7.992, 4.077, 20.582], [5.747, 9.423, 24.706], [8.187, 5.927, 24.645], [1.43, 9.473, 20.711], [8.157, 7.671, 22.691], [6.72, 9.436, 20.844], [6.006, 7.568, 19.439], [5.425, 0.673, 22.891], [10.459, 2.294, 19.163], [5.265, 9.49, 19.347], [9.644, 0.87, 12.556], [2.638, 7.188, 17.442], [5.471, 8.482, 14.698], [1.448, 4.313, 16.37], [4.316, 6.307, 17.637], [9.523, 4.126, 19.14], [4.483, 1.878, 13.686], [10.21, 9.426, 17.27], [1.909, 5.848, 13.722], [9.885, 5.97, 17.091], [8.223, 6.488, 16.448], [5.771, 9.125, 17.3], [9.158, 1.368, 14.079], [7.861, 5.364, 14.997], [0.794, 5.868, 12.204], [6.627, 4.027, 18.979], [6.761, 5.74, 20.732], [6.947, 6.067, 17.639], [7.996, 0.188, 14.622], [2.997, 3.509, 15.774], [2.322, 6.193, 15.647], [0.074, 1.061, 15.168], [8.901, 5.741, 12.662], [5.54, 5.676, 19.066], [4.288, 1.974, 15.695], [3.522, 8.264, 18.898], [4.161, 4.184, 19.181], [4.076, 8.628, 11.266], [6.419, 9.441, 15.696]]}, "structure_after_r2SCAN": {"cell_angstrom": [10.5, 10.5, 30.0], "elements": "O O O O O Si Si O Si Si Si O Si Si O O O Si O Si Si O O Si Si Si O O O O O Si O O O O O O O O Si O O O Si O O O O O O O O Si O O O Si Si O Si Si Si O Si O Si O O O O O Hf O O O Hf O Hf O O O O O O O Hf O O O Hf Hf O O O O Hf O O O O O O Hf Hf O Hf O Hf O O Hf O O Hf Hf O O Hf O Hf O Hf O Hf O Hf O O Hf O Hf O O Hf O O O O O O O Hf Hf O Ta O Ta O O O O Ta O Ta O Mo O O O O O O O O O O Ta Ta O O O Mo", "tags": "10101100000011110010110100110001001100111010000101011100101101001011011021122222121211221221222121211111111222211122211221121112221212122121121111111111111111111111111111111", "positions_angstrom": [[9.756, 7.53, 10.661], [6.463, 9.793, 5.278], [6.552, 5.057, 12.713], [7.145, 3.904, 5.659], [4.641, 6.103, 11.376], [9.35, 0.81, 9.054], [5.062, 9.721, 6.116], [4.737, 3.018, 6.202], [2.286, 0.317, 6.195], [1.471, 7.931, 7.464], [6.609, 5.971, 8.551], [3.157, 4.156, 7.932], [3.711, 4.828, 11.33], [9.81, 6.037, 11.294], [1.242, 8.115, 9.048], [5.018, 2.563, 16.842], [5.326, 6.929, 8.176], [5.747, 4.28, 6.393], [2.519, 7.577, 13.173], [3.699, 2.698, 7.392], [0.322, 8.704, 10.233], [4.547, 3.534, 10.842], [3.79, 0.089, 5.559], [7.962, 4.881, 13.517], [8.681, 3.822, 6.226], [6.807, 9.943, 8.545], [9.991, 10.028, 9.809], [3.113, 10.186, 13.076], [4.597, 8.189, 6.006], [6.177, 4.528, 7.944], [0.676, 4.201, 8.57], [3.903, 2.235, 10.095], [8.748, 3.639, 7.846], [8.982, 10.395, 5.339], [2.547, 5.182, 10.254], [6.893, 5.906, 10.134], [1.889, 9.407, 6.907], [8.011, 6.479, 7.83], [9.731, 2.229, 9.768], [7.717, 0.72, 9.011], [2.127, 4.08, 9.168], [4.516, 2.015, 8.61], [5.13, 0.43, 15.176], [9.978, 0.842, 7.555], [9.97, 1.032, 5.939], [5.452, 10.163, 7.655], [8.366, 7.775, 5.516], [2.325, 2.624, 9.884], [2.732, 6.909, 7.212], [1.358, 9.081, 11.419], [0.962, 0.732, 5.331], [0.437, 4.729, 14.384], [4.038, 0.973, 11.028], [2.759, 8.854, 12.2], [9.45, 2.54, 5.58], [2.49, 1.681, 7.069], [6.488, 7.739, 11.993], [7.912, 9.303, 5.857], [5.654, 8.997, 11.373], [6.332, 9.239, 9.917], [9.066, 6.73, 6.57], [6.224, 6.193, 11.59], [4.341, 6.862, 6.867], [4.889, 5.607, 5.962], [4.341, 0.665, 12.604], [9.337, 5.275, 5.889], [9.729, 3.72, 9.13], [5.726, 10.27, 12.417], [0.046, 7.358, 6.901], [3.068, 4.661, 12.829], [9.44, 4.836, 10.267], [7.828, 9.237, 7.49], [9.291, 9.475, 22.803], [1.211, 5.912, 20.363], [0.208, 2.926, 16.896], [-0.096, 0.726, 22.524], [6.622, 7.725, 23.894], [5.471, 2.475, 24.333], [4.032, 2.473, 22.814], [2.663, 9.467, 24.276], [8.957, 9.359, 20.6], [0.219, 5.976, 24.339], [1.589, 5.303, 17.871], [5.472, 5.979, 24.333], [6.523, 2.45, 20.5], [9.086, 2.408, 20.652], [6.623, 4.226, 23.899], [2.662, 5.97, 24.287], [3.712, 9.494, 20.719], [-0.096, 4.224, 22.527], [9.288, 2.476, 22.806], [2.314, 7.822, 20.276], [2.626, 0.724, 22.328], [5.151, 4.223, 22.518], [2.662, 2.466, 24.292], [2.107, 8.807, 16.165], [9.29, 5.976, 22.802], [1.329, 2.647, 19.894], [0.219, 2.473, 24.343], [9.007, 6.025, 20.648], [3.744, 2.468, 20.675], [3.735, 0.742, 18.75], [8.367, 3.299, 13.73], [5.109, 2.402, 18.941], [10.202, 6.014, 18.938], [7.784, 8.384, 15.611], [0.98, 10.475, 16.254], [5.153, 7.722, 22.508], [4.034, 5.972, 22.813], [2.629, 7.711, 22.328], [7.91, 2.479, 24.271], [10.123, 9.434, 18.867], [6.251, 0.702, 18.691], [3.778, 6.089, 20.525], [1.371, 7.721, 23.913], [1.369, 4.22, 23.919], [7.879, 4.225, 22.314], [0.936, 7.689, 18.537], [7.47, 7.666, 20.264], [7.879, 0.73, 22.314], [6.62, 0.726, 23.897], [2.684, 1.015, 16.01], [2.378, 0.753, 20.142], [7.91, 9.476, 24.264], [2.564, 4.354, 20.221], [0.985, 0.555, 18.295], [7.596, 0.693, 20.23], [2.626, 4.213, 22.335], [0.22, 9.473, 24.34], [4.036, 9.472, 22.805], [8.979, 0.705, 18.726], [1.371, 0.721, 23.915], [8.748, 7.587, 18.56], [-0.093, 7.726, 22.519], [7.731, 4.114, 20.209], [5.471, 9.475, 24.327], [7.911, 5.979, 24.266], [1.161, 9.536, 20.344], [7.881, 7.723, 22.312], [6.468, 9.492, 20.51], [5.734, 7.619, 19.156], [5.149, 0.725, 22.512], [10.193, 2.314, 18.799], [5.014, 9.543, 19.022], [8.92, 0.81, 12.398], [2.414, 7.247, 17.156], [5.271, 8.324, 14.473], [1.068, 4.418, 16.173], [4.092, 6.376, 17.316], [9.298, 4.17, 18.823], [4.334, 2.03, 13.468], [10.011, 9.385, 16.887], [1.812, 5.846, 13.536], [9.908, 5.942, 16.789], [8.184, 6.756, 16.425], [5.56, 9.122, 17.041], [8.83, 1.441, 13.945], [7.894, 5.601, 14.956], [0.769, 5.925, 11.982], [6.42, 4.05, 18.607], [6.515, 5.768, 20.382], [6.757, 6.158, 17.373], [7.624, 0.489, 14.778], [2.67, 3.621, 15.606], [2.046, 6.25, 15.468], [-0.116, 1.0, 14.758], [8.866, 5.842, 12.577], [5.323, 5.721, 18.708], [3.969, 2.121, 15.426], [3.272, 8.348, 18.577], [3.968, 4.217, 18.817], [4.056, 8.66, 11.227], [6.103, 9.446, 15.405]]}, "run_times": ["melt and quench of 2 cells with the learned potential PET-MAD, 64 runs (173 atoms): 2,261 to 5,002 s each on 4 vCPUs (AMD EPYC, Intel Xeon).", "r²SCAN relaxation, 128 runs (173 atoms): 143 to 1,154 s each on 16 vCPUs (AMD EPYC, Intel Xeon).", "HSE06 single point, 4 runs (173 atoms): 465 to 1,065 s each on 16 vCPUs (AMD EPYC, Intel Xeon)."]}